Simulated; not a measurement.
{"formula": "K2LiIn3I6", "space_group": "C2/m", "property": "relaxed structure and formation energy", "method": {"name": "r²SCAN+rVV10", "program": "our DFT code"}, "notes": ["A learned potential took the relaxation's first steps, and DFT finished it. No distortion of lower symmetry was looked for, except any that an order of spins or orbitals brings, so the crystal may be unstable against one.", "The values with spin–orbit coupling rest on a further run, with no atom moved. All the others leave it out. In our tests on six compounds, our DFT code and VASP differed by 0.01 eV per atom on average in the coupling's effect on the formation energy.", "The hull is built from a list of measured and predicted phases of these elements, in the same method. Most of those were relaxed by a learned potential and then loosely by DFT, which in a few left the potential's cell as it was.", "A label such as In1 counts that element's sites, in the structure's order.", "The formation energy is relative to bcc K, bcc Li, fcc In and solid I₂.", "Our list of phases has no other structure of this formula, so none was compared.", "The gap of a halide in r²SCAN+rVV10 is typically 25 to 35% too narrow, by our tests."], "structure": {"cell": {"a": 8.395, "b": 14.181, "c": 8.372, "beta": 108.92}, "sites": [["K", "4g", 0, 0.3377, 0], ["Li", "2a", 0, 0, 0], ["In", "2d", 0, 0.5, 0.5], ["In", "4h", 0, 0.1761, 0.5], ["I", "4i", 0.2239, 0, 0.7423], ["I", "8j", 0.2213, 0.1495, 0.2235]], "relaxed_in": "r²SCAN+rVV10", "before_relaxation": {"source": "a calculated one from the Alexandria database", "space_group": "C2/m", "cell": {"a": 8.539, "b": 14.64, "c": 8.501, "beta": 109.62}, "sites": [["K", "4g", 0, 0.335, 0], ["Li", "2a", 0, 0, 0], ["In", "2d", 0, 0.5, 0.5], ["In", "4h", 0, 0.1706, 0.5], ["I", "4i", 0.2269, 0, 0.7465], ["I", "8j", 0.2219, 0.1479, 0.2252]]}}, "values": {"formation_energy_eV_per_atom": -0.997, "energy_above_hull_meV_per_atom": 57, "cohesive_energy_eV_per_atom": 2.67, "band_gap_eV": 2.57, "gap_is_direct": true, "least_direct_gap_eV": 2.57, "density_g_per_cm3": 4.2, "volume_Å3_per_atom": 39.29, "magnetic_order": "none", "formation_energy_with_spin_orbit_eV_per_atom": -0.981, "band_gap_with_spin_orbit_eV": 2.48, "least_direct_gap_with_spin_orbit_eV": 2.48, "dimensions_of_bonding": 3, "is_polar": false, "nearest_neighbours_Å": {"Li–I": 3.03, "In–I": 3.38, "K–I": 3.44}, "neighbours": {"K": "6 I (4 at 3.44 and 2 at 3.48 Å) [KI₆ octahedron, angles 78 to 97°]", "Li": "6 I (4 at 3.03 and 2 at 3.29 Å) [LiI₆ octahedron]", "In1": "6 I (4 at 3.44 and 2 at 3.54 Å) [InI₆ octahedron, angles 76 to 104°]", "In2": "6 I (2 at 3.38, 2 at 3.43 and 2 at 3.67 Å) [InI₆ octahedron, angles 80 to 97°]", "I1": "1 Li at 3.29 Å, 3 In (2 at 3.38 and 1 at 3.54 Å) and 2 K at 3.48 Å", "I2": "1 Li at 3.03 Å, 3 In (1 at 3.43, 1 at 3.44 and 1 at 3.67 Å) and 2 K at 3.44 Å"}, "lowest_mixture_of_other_formulas": [{"formula": "InI", "space_group": "Cmcm", "share_of_atoms": 0.5, "formation_energy_eV_per_atom": -0.522, "structure_is_from": "the Materials Project"}, {"formula": "K2LiI3", "space_group": "Pnma", "share_of_atoms": 0.5, "formation_energy_eV_per_atom": -1.585, "structure_is_from": "Alexandria"}], "energy_above_that_mixture_meV_per_atom": 57}, "notes_on_the_results": {"notes": ["Through its 6 I, Li shares edges with 6 In, and corners with 6 In. Through its 6 I, each In shares edges with 2 Li and 6 In, and corners with 2 Li. That count leaves out K.", "No moments survive from a start with parallel spins.", "The band gap is direct, at the zone-boundary point k = (0, 0, 0.5). Here k is in the reciprocal axes of the conventional cell."], "on_the_method": {"known_error": "On compounds with a large volume per atom in our tests, it missed measured formation enthalpies by 0.06 eV per atom and volumes by 1.7% on average. Its competing phases and elements may have used any of our builds. Put on one zero, their energies agreed within 0.13 meV per atom in nine of ten, but about one magnetic run in fifty ended in another state."}}, "run_times": {"relaxation_and_ground_state": ["The learned potential PET-MAD, first guess at the structure, which DFT may not use (12 atoms): 12 s on 4 vCPUs (AMD EPYC).", "Our DFT code, r²SCAN+rVV10 single point, 2 runs (12 atoms): 13 s (16 k-points) and 28 s (3×3×3 k-mesh, spin-polarised) on 4 vCPUs (Intel Xeon).", "Our DFT code, r²SCAN+rVV10 relaxation, 2 runs (12 atoms): 14 s (84 k-points, 2 steps) and 17 s (3×3×3 k-mesh, 7 steps) on 16 vCPUs (Intel Xeon).", "Our DFT code, r²SCAN+rVV10 single point with band energies, 2 runs (12 atoms, 3×3×3 k-mesh): 18 s (bands at 43 k-points) and 24 s (bands at 75 k-points) on 16 vCPUs (Intel Xeon).", "Our DFT code, r²SCAN+rVV10+SOC single point with band energies (12 atoms, 16 k-points, bands at 10 k-points): 23 s on 16 vCPUs (Intel Xeon).", "Together these used 29 vCPU-minutes."]}}